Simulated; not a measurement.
{"formula": "Ba2Pt3Zn5", "space_group": "Ibam", "property": "optical response and colour of a metal", "method": {"name": "r²SCAN", "program": "dft", "known_error": "In our tests on 21 metals, its reflectance near 633 nm missed the measured one by 4 percentage points in the median, but by 19 to 28 in copper, TiN and AuAl₂, and in an earlier test by 38 in VN."}, "notes": ["The spectrum is that of independent particles, without local fields or spin–orbit coupling. The free electrons' damping isn't calculated, but taken as 0.1 eV. The transitions between bands are smeared by 0.1 eV, and their lifetimes, which would smooth peaks and dips, are left out.", "A reflectance is a flat surface's at normal incidence, and the colour is that of its mirror reflection in daylight. They and ε are means over polarisations. The film is free-standing and has that mean ε, and the sunlight is AM1.5G. The sphere is far smaller than the wavelength, and a value for a range is a mean over photon energy.", "The lowest plasmon is taken as the first energy at which ε₁ rises through zero with an ε₂ under 2, or under 5 if that zero is sharp. The strongest peak of energy loss can lie far higher. Over 8 eV ε₁ often grazes zero, so the plasmon can be many eV wide, and another zero could have counted. Its energy hasn't been tested against measurement."], "structure": {"cell": {"a": 10.49, "b": 12.947, "c": 6.196}, "sites": [["Ba", "8j", 0.2377, 0.1242, 0], ["Pt", "4a", 0, 0, 0.25], ["Pt", "8j", 0.1361, 0.3803, 0], ["Zn", "4b", 0.5, 0, 0.25], ["Zn", "8g", 0, 0.2682, 0.25], ["Zn", "8j", 0.1149, 0.8726, 0]], "relaxed_in": "r²SCAN", "starting_structure": "a calculated one from the Alexandria database"}, "values": {"unscreened_plasma_energy_of_free_electrons_eV": 3.33, "least_unscreened_plasma_energy_over_polarisations_eV": 2.94, "polarisation_of_plasmon_and_onset": "along b", "lowest_plasmon_eV": 10.6, "interband_onset_eV": null, "reflectance_percent": {"450 nm": 52, "550 nm": 59, "633 nm": 61, "650 nm": 61}, "permittivity_at_633_nm": {"ε1": -7.1, "ε2": 17}, "interband_ε2": {"0.5 eV": 75, "0.75 eV": 41, "1 eV": 35, "1.25 eV": 27, "1.5 eV": 23, "2 eV": 16, "3 eV": 9.0, "5 eV": 4.3}, "plasmonic_quality_−ε1/ε2_at_633_nm": 0.43, "colour_CIELAB": {"L*": 81, "a*": 1, "b*": 7, "C*": 7}, "sunlight_absorbed_by_an_opaque_piece_percent": 38, "daylight_through_a_10_nm_film_percent": 31, "width_of_hyperbolic_range_eV": 0.0, "absorption_of_a_small_sphere_in_water_um2_per_um3": {"400 to 700 nm": 23, "700 to 1350 nm": 5.4}, "mean_interband_ε2_from_800_to_2500_nm": 36}, "ground_state": {"method": "r²SCAN", "program": "dft", "energy_above_hull_meV_per_atom": 44, "magnetic_order": "none"}, "notes_on_the_results": {"notes": ["The free electrons' plasma energy is 3.33 eV (2.9 along a, 3.6 along b and 3.4 along c). The plasmon is given for light polarised along b, where the crystal conducts best. That polarisation's ε₁ first rises through zero at 6.53 eV, but with an ε₂ of 2.6 that is too damped to count as a plasmon. With such a loss a zero counts only if its width is under a fifth of its energy, and this one's width is 3.29 eV. The lowest zero that is sharp, or has little loss, is the plasmon at 10.60 eV.", "For light polarised along b, the ε₂ of the transitions between bands is already over 1 at 0.3 eV, the lowest energy that is looked at, so no onset is given. A clear window, in which it stays under 1 just above the plasmon, is looked for only where the plasmon lies under 5 eV.", "At 633 nm, depending on the polarisation, it reflects 64% along a, 62% along b and 56% along c, a contrast of 8 points.", "The absorption of a small sphere of it in water has no strong, clear peak between 0.5 and 5 eV, but rises to 113 μm² per μm³ by 5 eV. The sphere's plasmon needs ε₁ near −3.5 and a small ε₂.", "From 6.28 eV to 6.55 eV, ε₁ is negative for one polarisation and positive for another, and that is the widest of several such stretches. But to count as hyperbolic it has to be larger in size than ε₂ in both, and no such range is 0.05 eV wide. Within that stretch it comes nearest at 6.40 eV, where ε is 0.25 + 2.8i along a, −0.24 + 2.7i along b and −0.11 + 2.9i along c.", "The remaining notes are on the crystal's structure and ground state.", "The crystal's relaxation began in space group C2/c with 20 atoms in the primitive cell, and ended within 0.03 Å of the higher symmetry of space group Ibam."]}, "run_times": {"this_property": ["r²SCAN single point with independent-particle optics (20 atoms, 168 k-points, 84-point k-mesh for the optics, 306 bands, k·p interpolation between the k-points): 2.9 min on 16 vCPUs (Intel Xeon)."]}}